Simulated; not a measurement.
{"formula": "NaGdS2", "space_group": "R-3m", "property": "Bader charges", "method": {"name": "r²SCAN, with Bader's analysis of the density", "program": "our DFT code", "known_error": "In our tests on over 100 crystals, our DFT code's and VASP's mean charges of an element differed by 0.01 e in the median, and by about 0.3 e at most, in perchlorates, where our DFT code's match a calculation with all the electrons."}, "notes": ["A Bader charge is not an oxidation state: in a salt it's usually smaller, and in an alloy it also counts how the atoms share the space.", "Our own script averages the atoms' charges, and gives any maximum of the density on a bond between two like atoms of a non-metal or metalloid to those atoms.", "The remaining notes are on the crystal's structure and ground state.", "The gap in r²SCAN is typically 20 to 30% too narrow, by our tests.", "r²SCAN can choose the wrong magnetic order, or give one to a crystal that really has none."], "caution": "The crystal's structure or ground state is in some doubt; see the notes after the results.", "values": {"mean_charges_e": {"Na": 0.87, "Gd": 1.93, "S": -1.4}, "mean_basin_volumes_Å3": {"Na": 9.4, "Gd": 16.6, "S": 33.4}}, "structure": {"cell": {"a": 4.023, "c": 19.85}, "sites": [["Na", "3a", 0, 0, 0], ["Gd", "3b", 0, 0, 0.5], ["S", "6c", 0, 0, 0.2434]], "relaxed_in": "r²SCAN", "starting_structure": "a measured one from the Crystallography Open Database"}, "ground_state": {"method": "r²SCAN", "program": "our DFT code", "energy_above_hull_meV_per_atom": 0, "magnetic_order": "antiferromagnetic"}, "notes_on_the_results": {"notes": ["The remaining notes are on the crystal's structure and ground state.", "Learned potentials relaxed some other structures of this formula and put them higher, and DFT didn't calculate them, so one may still be lower."]}, "run_times": {"this_property": ["Our DFT code, r²SCAN single point with Bader charges (8 atoms, 250 k-points, spin-polarised): 13 s on 16 vCPUs (AMD EPYC)."]}}